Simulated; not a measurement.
{"formula": "TlNb(AsO4)2", "space_group": "P-3m1", "property": "orbital make-up of the electronic states", "method": {"name": "r²SCAN, with Löwdin's projections of the states", "program": "our DFT code", "known_error": "In our tests on 61 crystals, our DFT code and VASP agreed within 0.05 eV on a centre and 1 point on a share nine times in ten, but another choice of orbitals often changes a share by 10 to 60% of itself, and typically moves a centre by 0.1 eV, or by 0.3 for an early metal's d and 0.7 for a metal's p."}, "notes": ["Our DFT code projects the states on free atoms' orbitals, made orthogonal by Löwdin's method, and our own script averages over energy, so counts and shares are approximate.", "A shell's centre is the mean energy of the middle 80% of its filled states, over all its element's atoms, and its marks are the means around their 10% and 90% points. Its count includes its share of the bonds, so a formally empty shell has one too.", "What a shell has below the lowest energy that is counted, as in the 2s bands of N, O and F, is left out, so its count can be short.", "Energies are from the valence-band top, and states are counted down to −12 eV, or −17 for Tl 6s and As 4s. A shell may have gaps between its marks, so its centre is a mean and needn't be a level. Weight in a distant band can pull a mark far out, and the centre too.", "The shares of the highest filled and the lowest empty state are means over any states that are degenerate with them. Those within 0.3 eV can differ, since a flatter band nearby can outweigh that state.", "The rest of the states lies in shells that aren't named, such as most elements' outer s, or in no orbital, as between the atoms. Most metals' empty p shells aren't projected on, so their neighbours' counts and shares take in part of that weight.", "These states are calculated without spin–orbit coupling, which would split Tl 6p.", "The remaining notes are on the crystal's structure and ground state.", "In a wide-gap oxide of Ti, V, Nb, Ta, Mo or W, the gap in r²SCAN is typically 0 to 15% below the measured edge of absorption, by our tests."], "structure": {"cell": {"a": 5.431, "c": 7.982}, "sites": [["Tl", "1a", 0, 0, 0], ["Nb", "1b", 0, 0, 0.5], ["As", "2d", "1/3", "2/3", 0.2698], ["O", "2d", "1/3", "2/3", 0.0663], ["O", "6i", 0.1675, 0.8325, 0.3547]], "relaxed_in": "r²SCAN", "starting_structure": "a calculated one from the Alexandria database"}, "values": {"filled_shells": {"Tl 6s": {"electrons_per_atom": 2.0, "centre_eV": -2.08, "lower_mark_eV": -3.8, "upper_mark_eV": -0.1}, "Tl 6p": {"electrons_per_atom": 0.4, "centre_eV": -2.05, "lower_mark_eV": -4.3, "upper_mark_eV": -0.6}, "Nb 4d": {"electrons_per_atom": 2.5, "centre_eV": -4.63, "lower_mark_eV": -8.2, "upper_mark_eV": -2.5}, "As 4s": {"electrons_per_atom": 0.5, "centre_eV": -8.85, "lower_mark_eV": -9.5, "upper_mark_eV": -5.5}, "As 4p": {"electrons_per_atom": 1.2, "centre_eV": -4.92, "lower_mark_eV": -6.9, "upper_mark_eV": -1.8}, "O 2p": {"electrons_per_atom": 4.9, "centre_eV": -2.65, "lower_mark_eV": -6.4, "upper_mark_eV": -0.5}}, "shares_within_0.3_eV_of_the_valence_band_top_percent": {"O 2p": 80, "Tl 6s": 16, "As 4p": 2, "the rest": 2}, "shares_within_0.3_eV_of_the_conduction_band_bottom_percent": {"Nb 4d": 65, "O 2p": 18, "As 4p": 7, "As 4s": 2, "Tl 6p": 1, "the rest": 8}, "shares_of_the_highest_filled_state_percent": {"O 2p": 70, "Tl 6s": 27, "As 4p": 1, "the rest": 2}, "shares_of_the_lowest_empty_state_percent": {"Nb 4d": 66, "O 2p": 14, "As 4p": 8, "As 4s": 3, "Tl 6p": 1, "the rest": 7}}, "ground_state": {"method": "r²SCAN", "program": "our DFT code", "energy_above_hull_meV_per_atom": 38, "magnetic_order": "none"}, "run_times": {"this_property": ["Our DFT code, r²SCAN single point with density of states (12 atoms, 144 k-points, 1,008-point k-mesh for the density of states): 15 s on 16 vCPUs (Intel Xeon)."]}}